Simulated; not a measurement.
{"formula": "BeTe", "space_group": "F-43m", "property": "the elastic constants, and the bulk, shear and Young's moduli", "method": {"name": "small strains, starting from the crystal as relaxed in r²SCAN", "program": "VASP 6.6.1", "run_in": "r²SCAN", "as_run": ["VASP strained the relaxed crystal, in r²SCAN."], "in_general": "The cell is strained slightly along each independent direction, its atoms are relaxed, and the elastic constants are read from the stresses, in the ground state's own method and magnetic order. The moduli are Hill's means for a dense polycrystal at 0 K. They say how a perfect crystal gives at first, and nothing of when it yields or breaks. Our DFT code, VASP or ABINIT gives the forces and stresses, and our own scripts fit the constants to them. Outside our DFT code they also relax the atoms, and they correct VASP's stress for its cutoff."}, "notes": ["VASP strained the relaxed crystal, in r²SCAN."], "values": {"bulk_modulus_in_GPa": 59, "shear_modulus_in_GPa": 42, "Young's_modulus_in_GPa": 103}, "structure": {"cell": {"a": 5.667}, "sites": [["Be", "4a", 0, 0, 0], ["Te", "4c", 0.25, 0.25, 0.25]], "relaxed_in": "r²SCAN", "starting_structure": "a calculated one from the Materials Project"}, "notes_on_the_results": {"notes": ["Elastic constants in GPa (atoms relaxed under strains of about 1%): C₁₁ = 101, C₁₂ = 38.1, C₄₄ = 52.0.", "A polycrystal, by Hill's mean: bulk modulus 58.9 GPa, shear modulus 42.4 GPa, Young's modulus 103 GPa, Poisson's ratio 0.21."]}, "run_times": {"this_calculation": ["The learned potential PET-OMat, finite-difference Hessian to precondition DFT's relaxation, 2 runs (2 atoms): 9 s each on 4 vCPUs (AMD EPYC).", "VASP, r²SCAN relaxation in a fixed cell for the elastic constants, 2 runs (2 atoms, 7×7×7 k-mesh, 2 steps): 37 to 41 s each on 4 vCPUs (AMD EPYC).", "Together these used 6.4 vCPU-minutes."]}}